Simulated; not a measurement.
{"formula": "Pd5AgAu6", "space_group": "Cmmm", "property": "plasma frequency and Fermi velocity", "method": {"name": "r²SCAN", "program": "The DFT code and BoltzTraP2 26.3.1", "known_error": "In our tests on 28 metals, its plasma frequencies missed the measured ones by 13% in the median and were mostly too high, most of all in the magnets Fe and FeSn, at 1.7 and 2.6 times the measured."}, "notes": ["BoltzTraP2 interpolated the bands from 3292 irreducible k-points. The sums over the Fermi surface are at 300 K, without spin–orbit coupling. The plasma frequency is Drude's, unscreened. All electrons are taken to have one mean free path λ, which isn't calculated. Correlations that make electrons heavier are left out."], "structure": {"cell": {"a": 4.044, "b": 12.113, "c": 8.002}, "sites": [["Pd", "2a", 0, 0, 0], ["Pd", "4i", 0, 0.3335, 0], ["Pd", "4j", 0, 0.333, 0.5], ["Ag", "2d", 0, 0, 0.5], ["Au", "4l", 0, 0.5, 0.247], ["Au", "8n", 0, 0.1676, 0.2487]], "relaxed_in": "r²SCAN", "starting_structure": "a calculated one from the Alexandria database"}, "values": {"plasma_frequency_eV": 5.71, "rms_fermi_velocity_1e5_m_per_s": 7.72, "resistivity_times_mean_free_path_1e-16_ohm_m2": 12.7, "lowest_plasma_frequency_eV": 4.97, "highest_plasma_frequency_eV": 6.24, "resistivity_times_mean_free_path_along_best_axis_1e-16_ohm_m2": 10.5, "resistivity_times_mean_free_path_along_worst_axis_1e-16_ohm_m2": 17.6}, "ground_state": {"method": "r²SCAN", "program": "dft", "energy_above_hull_meV_per_atom": 8, "magnetic_order": "none"}, "notes_on_the_results": {"notes": ["The plasma frequency is 6.24 eV along a, 5.83 along b and 4.97 along c, with a root mean square of 5.71. On their own k-mesh, these sums have 0.34 states per eV and atom at the Fermi level.", "The resistivity times λ is 10.5 × 10⁻¹⁶ Ω m² along a, 11.8 along b and 17.6 along c, with a harmonic mean of 12.7."]}, "run_times": {"this_property": ["r²SCAN single point with band energies, 14 runs (12 atoms, 240 k-points): from 12 s (bands at 81 k-points) to 44 s (bands at 320 k-points) on 16 vCPUs (AMD EPYC), summing to 6.9 min.", "BoltzTraP2, band interpolation and Boltzmann transport, 4 runs (12 atoms, 9 bands): from 13 s (81 irreducible k-points) to 19 s (1,224 irreducible k-points) on 4 vCPUs (Intel Xeon), summing to 64 s.", "BoltzTraP2, band interpolation and Boltzmann transport (12 atoms, 9 bands, 3,292 irreducible k-points): 45 s on 32 vCPUs (AMD EPYC).", "Together these used 2.3 vCPU-hours."]}}